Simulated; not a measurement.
{"formula": "MoSi2", "space_group": "P6_222", "property": "a dopant's or impurity's charge states, levels and formation energy", "of": {"defect": "interstitial C"}, "series": ["Guests between the atoms in MoSi2 (P6_222)", "C between the atoms in different crystals"], "results": {"r²SCAN": {"method": {"name": "r²SCAN supercell at one k-point, searched from several starting structures in PBEsol, corrected for its size, and set against HSE06's band edges, with the energies of the states that are stable or nearly so from a larger supercell of 162 atoms at four k-points", "program": "VASP 6.6.1 for the supercells and the alignment of the band edges, and our DFT code for the host's permittivities, gap in HSE06 and competing phases, with our own scripts for the search, the relaxations and the size correction", "known_error": "As it's run here, against 10 measured levels of interstitials (all in Si or Ge), this method was 0.08 eV off on average, or 7% of the gap (18% at worst), where guessing mid-gap is 27% off. Any that it didn't find in the gap (2) count as at its edge. That passed our mark. For impurities of all sorts it missed our pass mark in Ge, since it lacked over a fifth of the levels and it often mistook the change from one guest to another: 29 levels were 24% of the gap off on average, and mostly too high. The tests of the method as it's run here weren't blind: the calculation, and our rules for which values count, were refined after results on those cases had been seen, though nothing was fitted to them. Formation energies were checked only for 8 interstitial 3d metals in Si, and were 0.43 eV (16%) from measured ones on average, and mostly too low.", "formation_energies": "They are VASP's, all lowered by 0.02 eV, which is our DFT code's difference from it on single points at a charge of −2, each with its own elements. That is because VASP's PAW files here are lighter."}, "values": {"host_band_gap_in_HSE06_eV": 0.54, "stable_charges": [0, -2], "further_charges_may_be_stable": true, "transition_levels": [{"charges": "0/-2", "below_conduction_band_eV": 0.31}], "formation_energy_with_fermi_level_at_valence_band_top_eV": {"0": 5.08, "-2": 5.53}, "formation_energy_with_fermi_level_in_mid_gap_eV": 4.99, "growth_for_these_energies": {"favours_the_defect": "most", "chemical_potentials_from_elements_at_0_K_eV": {"C": -0.1}, "in_equilibrium_with": ["solid SiC from the Materials Project", "solid Mo₅Si₃ from the Materials Project"]}}, "bader_charges": {"method": "Bader's partition of r²SCAN's density in our DFT code, on VASP's structures and spins, in units of e. They are usually much smaller than formal charges.", "doubt": "For this defect, or for many in silicon, our DFT code warned of the partition, or left some electrons in basins without a nucleus. So all these charges may be far off.", "by_the_cell's_charge": {"+2": {"guest": -2.29, "nearest_neighbours": [{"element": "Mo", "count": 1, "mean_charge": 0.5, "in_the_perfect_crystal": 0.18}, {"element": "Si", "count": 2, "mean_charge": 0.88, "in_the_perfect_crystal": -0.09}]}, "0": {"guest": -2.29, "nearest_neighbours": [{"element": "Mo", "count": 1, "mean_charge": 0.41, "in_the_perfect_crystal": 0.18}, {"element": "Si", "count": 2, "mean_charge": 0.89, "in_the_perfect_crystal": -0.08}]}, "−2": {"guest": -2.74, "nearest_neighbours": [{"element": "Mo", "count": 2, "mean_charge": 0.26, "in_the_perfect_crystal": 0.18}, {"element": "Si", "count": 3, "mean_charge": 0.67, "in_the_perfect_crystal": -0.09}]}}}, "second_code": {"method": "Our DFT code repeated the stable states in r²SCAN as single points on VASP's structures and spins, with its own PAW files and its own energies of the elements. It then searched each for a lower electronic state, with the spin free and the atoms held. The structures, the band edges, any change in a larger supercell and any hydrogen-like estimate are taken from the first calculation, so those aren't checked.", "formation_energy_from_the_elements_in_mid_gap": {"VASP_eV": 4.91, "dft_eV": 4.89, "difference_as_percent": -0.4}, "search_by_charge": {"+2": "It found no state more than 0.05 eV lower.", "0": "It found no state more than 0.05 eV lower.", "−2": "It found no state more than 0.05 eV lower."}}}, "HSE06": {"method": {"name": "HSE06 supercell at one k-point, with the atoms relaxed from where r²SCAN left them after a search in PBEsol, and corrected for its size, with r²SCAN's changes of energy in a larger supercell of 162 atoms at four k-points", "program": "Our DFT code, after the semilocal runs in VASP 6.6.1, with our own scripts for the search, the relaxations and the size correction", "known_error": "As it's run here, against 9 measured levels of interstitials (all in Si or Ge), this method was 0.13 eV off on average, or 12% of the gap (28% at worst), where guessing mid-gap is 26% off. Any that it didn't find in the gap (2) count as at its edge. That missed our pass mark, since it lacked over a fifth of the levels. It gave no value for 1 more. For impurities of all sorts it missed our pass mark in Ge, since it lacked over a fifth of the levels and it often mistook the change from one guest to another: 30 levels were 24% of the gap off on average, and mostly too high. The tests of the method as it's run here weren't blind: the calculation, and our rules for which values count, were refined after results on those cases had been seen, though nothing was fitted to them."}, "values": {"host_band_gap_eV": 0.54, "stable_charges": null, "transition_levels": [{"charges": "+2/0", "above_valence_band_eV": null, "below_conduction_band_eV": null}, {"charges": "0/-2", "above_valence_band_eV": null, "below_conduction_band_eV": null}]}}, "DD-RSH-CAM": {"method": {"name": "DD-RSH-CAM supercell at one k-point, with the atoms relaxed from where r²SCAN left them after a search in PBEsol, and corrected for its size, with r²SCAN's changes of energy in a larger supercell of 162 atoms at four k-points", "program": "Our DFT code, after the semilocal runs in VASP 6.6.1, with our own scripts for the search, the relaxations and the size correction", "known_error": "As it's run here, against 9 measured levels of interstitials (all in Si or Ge), this method was 0.23 eV off on average, or 20% of the gap (54% at worst), and mostly too high, where guessing mid-gap is 26% off. Any that it didn't find in the gap (2) count as at its edge. That missed our pass mark, since it lacked over a fifth of the levels. It gave no value for 1 more. For impurities of all sorts it missed our pass mark in Ge, since it lacked over a fifth of the levels and it often mistook the change from one guest to another: 30 levels were 23% of the gap off on average, and mostly too high. The tests of the method as it's run here weren't blind: the calculation, and our rules for which values count, were refined after results on those cases had been seen, though nothing was fitted to them."}, "values": {"host_band_gap_eV": 0.36, "stable_charges": null, "transition_levels": [{"charges": "+2/-1", "above_valence_band_eV": null, "below_conduction_band_eV": null}, {"charges": "-1/-2", "above_valence_band_eV": null, "below_conduction_band_eV": null}]}}}, "formation_energy_from_the_elements_in_mid_gap": {"about": "The guest comes from its element at 0 K, and any atom that it replaces returns to its own, so no compound limits their chemical potentials. The Fermi level is in the middle of HSE06's gap, and each method has its own lowest charge there. The elements have r²SCAN's structures and magnetic orders in each method, but for weak moments and moves worth under 0.05 eV, and any change that r²SCAN found in a larger supercell is added in each. Unless it's noted otherwise, the r²SCAN and rev-vdW-DF2 values are VASP's, shifted by our DFT code's difference from it on single points in r²SCAN. The HSE06 value comes from the same code and supercells as its levels, with no dispersion forces. The rev-vdW-DF2 value comes from single points in VASP on r²SCAN's structures and spins, at each charge within 0.5 eV of the lowest in r²SCAN. HSE06's and rev-vdW-DF2's formation energies haven't been checked against measurements.", "r²SCAN": {"program": "VASP, shifted towards our DFT code", "charge": -2, "energy_eV": 4.89}, "HSE06": {"no_value": "It isn't settled in this method."}, "rev-vdW-DF2": {"program": "VASP, shifted towards our DFT code", "charge": -2, "energy_eV": 4.37}, "agreement": {"on_the_sign": "they agree", "spread_eV": 0.52, "spread_as_percent_of_the_mean_size": 11}}, "explaining_quantities": {"about": "These are for the first supercell, and the charges that came out stable, except those whose energy is only an estimate. Each functional relaxes from the last one's structure, and stops once it's predicted to gain under 8 meV more (16 in r²SCAN, after its first step), so distances may be a few hundredths of an Å off its own minimum, or still the last one's. One k-point can split bonds that should be equal, by as much as 6% for a soft centre in a narrow gap, and so a splitting of that size doesn't show a real distortion. A guest's move off its site may be false too. Orbitals are Kohn–Sham ones at the supercell's one k-point, which misses the band edges, and count from that functional's own valence-band top with no correction for the cell's charge, so they aren't transition levels. The nearest atoms needn't all be bonded.", "host_band_edges_on_r²SCAN's_structure_with_the_mean_potentials_aligned": {"r²SCAN": {"valence_band_top_eV": 0.0, "conduction_band_bottom_eV": 0.16}, "HSE06": {"conduction_band_bottom_eV": 0.32}}, "host_static_permittivity_in_r²SCAN_principal_values": [47.0, 55.0, 55.0], "r²SCAN": {"moments_and_shares": "within VASP's atomic spheres", "by_charge": {"+2": {"is_settled": false, "nearest_atoms_Å": {"Si": [1.75, 1.75], "Mo": [1.98, 2.23]}, "largest_move_of_a_host_atom_Å": 0.39, "the_cell's_moment_μB": 0, "highest_filled_orbital": {"eV": -0.41, "percent_on_the_guest": 0}, "lowest_empty_orbital": {"eV": 0.16, "percent_on_the_guest": 5}}, "0": {"nearest_atoms_Å": {"Si": [1.73, 1.76], "Mo": [2.01, 2.34]}, "largest_move_of_a_host_atom_Å": 0.39, "the_cell's_moment_μB": 0, "highest_filled_orbital": {"percent_on_the_guest": 2}, "lowest_empty_orbital": {"eV": 0.33, "percent_on_the_guest": 4}}, "-2": {"nearest_atoms_Å": {"Si": [1.79, 1.81, 1.97], "Mo": [2.08, 2.15]}, "largest_move_of_a_host_atom_Å": 0.31, "the_cell's_moment_μB": 0, "highest_filled_orbital": {"percent_on_the_guest": 2}, "lowest_empty_orbital": {"eV": 0.57, "percent_on_the_guest": 0}}}}, "HSE06": {"moments_and_shares": "Hirshfeld's and Voronoi's, in our DFT code", "by_charge": {"+2": {"is_settled": false, "nearest_atoms_Å": {"Si": [1.75, 1.75], "Mo": [1.98, 2.22]}, "largest_move_of_a_host_atom_Å": 0.38, "the_cell's_moment_μB": 0, "highest_filled_orbital": {"eV": -0.42, "percent_on_the_guest": 0}, "lowest_empty_orbital": {"eV": 0.52, "percent_on_the_guest": 6}}, "0": {"is_settled": false, "nearest_atoms_Å": {"Si": [1.73, 1.76], "Mo": [2.01, 2.33]}, "largest_move_of_a_host_atom_Å": 0.39, "the_cell's_moment_μB": 0, "highest_filled_orbital": {"eV": -0.26, "percent_on_the_guest": 2}, "lowest_empty_orbital": {"eV": 0.7, "percent_on_the_guest": 5}}, "-2": {"is_settled": false, "nearest_atoms_Å": {"Si": [1.79, 1.8, 1.97], "Mo": [2.08, 2.16]}, "largest_move_of_a_host_atom_Å": 0.32, "the_cell's_moment_μB": 0, "highest_filled_orbital": {"eV": -0.27, "percent_on_the_guest": 2}, "lowest_empty_orbital": {"eV": 0.93, "percent_on_the_guest": 0}}}}, "DD-RSH-CAM": {"moments_and_shares": "Hirshfeld's and Voronoi's, in our DFT code", "by_charge": {"+2": {"is_settled": false, "nearest_atoms_Å": {"Si": [1.75, 1.75], "Mo": [1.98, 2.23]}, "largest_move_of_a_host_atom_Å": 0.38, "the_cell's_moment_μB": 0, "highest_filled_orbital": {"eV": -0.42, "percent_on_the_guest": 0}, "lowest_empty_orbital": {"eV": 0.34, "percent_on_the_guest": 6}}, "-2": {"is_settled": false, "nearest_atoms_Å": {"Si": [1.79, 1.81, 1.97], "Mo": [2.08, 2.15]}, "largest_move_of_a_host_atom_Å": 0.31, "the_cell's_moment_μB": 0, "highest_filled_orbital": {"eV": -0.25, "percent_on_the_guest": 3}, "lowest_empty_orbital": {"eV": 0.72, "percent_on_the_guest": 0}}}}}, "structure": {"host": {"relaxed_in": "r²SCAN", "relaxed_by": "our DFT code", "cell": {"a": 4.584, "c": 6.577}, "sites": [["Mo", "3c", 0.5, 0, 0], ["Si", "6i", 0.1639, 0.3278, 0]], "starting_structure": "a calculated one from the Materials Project"}, "defect_in_r²SCAN": {"supercell_vectors_Å": [[0.0, -7.94, -6.577], [0.0, -7.94, 6.577], [-9.168, 0.0, -6.577]], "the_16_nearest_atoms_from_the_guest_by_charge_Å": {"+2, not settled": [["Si", -1.43, -0.7, 0.72], ["Si", 1.44, 0.7, 0.71], ["Mo", 0.0, 0.0, -1.98], ["Mo", -1.09, 1.9, 0.44], ["Mo", 1.1, -1.9, 0.44], ["Si", 1.16, -0.69, 2.74], ["Si", -1.15, 0.69, 2.74], ["Si", -2.29, -1.29, -1.77], ["Si", -2.3, 1.26, -1.77], ["Si", 2.3, 1.29, -1.77], ["Si", 2.31, -1.26, -1.77], ["Si", -0.02, -2.68, -1.79], ["Si", 0.02, 2.68, -1.79], ["Si", -1.14, -3.29, 0.44], ["Si", 1.15, 3.29, 0.44], ["Si", -3.46, 0.68, 0.43]], "0": [["Si", 0.22, 1.52, 0.8], ["Si", -0.04, -1.59, 0.75], ["Mo", 0.15, -0.06, -2.01], ["Mo", 2.29, -0.06, 0.46], ["Mo", -2.24, -0.08, 0.67], ["Si", -2.12, 1.23, -1.69], ["Si", -2.15, -1.36, -1.7], ["Si", 0.11, 2.54, -1.71], ["Si", -1.06, -0.74, 2.82], ["Si", 1.28, 0.59, 2.78], ["Si", 0.07, -2.66, -1.72], ["Si", 2.36, 1.31, -1.74], ["Si", 2.41, -1.43, -1.75], ["Si", -2.21, 2.54, 0.51], ["Si", -2.23, -2.7, 0.5], ["Si", 2.41, 2.59, 0.47]], "-2": [["Si", 0.88, 0.75, -1.37], ["Si", -0.33, -1.37, 1.13], ["Si", 1.73, 0.05, 0.96], ["Mo", -0.4, 1.59, 1.27], ["Mo", -1.58, -0.66, -1.3], ["Si", 0.75, -1.97, -1.21], ["Si", -1.54, 2.03, -1.13], ["Si", -2.66, 0.13, 1.04], ["Mo", 3.09, -0.61, -1.17], ["Mo", 1.92, -2.62, 1.02], ["Mo", 0.79, -0.61, 3.26], ["Si", 1.92, 2.65, 1.05], ["Mo", 0.79, -0.61, -3.41], ["Mo", 0.75, 3.33, -1.17], ["Si", -1.57, 0.77, 3.27], ["Si", -1.5, -3.21, -1.14]]}}}, "notes": {"on all the methods": ["Charges from +4 to −2 were calculated, in a supercell of 72 atoms whose images lie 10.3 Å apart. There, at one mean-value k-point, away from Γ, VASP relaxed 117 defect structures with PBEsol, and then, with r²SCAN, the best at each charge that the defect held. A relaxation stops, often at its first step in the second functional, once it is predicted to gain under 4 meV more in the first or 8 meV in the second (16 after its first step), and that gain is counted. One that runs out of steps may have up to 50 meV left. The size correction (after Kumagai and Oba) uses a static permittivity of 47 to 55 by axis. That permittivity may not be converged. Of the structures in PBEsol, 60 began from random places, at charges of +2, +1, 0, −1 and −2, and eleven of these came to no usable end. Where PBEsol left other forms near the best there, the lowest few were relaxed in r²SCAN too. Last, four in PBEsol began from the best structure of a nearby charge. That stage, with its finds carried to nearby charges, lowered the first supercell's own state by 0.11 eV at 0, 0.09 eV at −1 and 0.09 eV at −2.", "Only its likeliest places and some random ones were calculated, so a lower one may have been missed.", "A guest that takes a host atom's site, and leaves that atom between the others, can count as this defect too, but the search often misses such forms. The values aren't compared with those of the two as separate defects, which may cost less.", "Only the nearest neighbours are listed, so longer bonds may be left out.", "Every value leaves out spin–orbit coupling, which in r²SCAN hardly changes the host's gap.", "The host was relaxed with its symmetry kept. On a coarser k-mesh that both codes took, VASP's gap with the supercell's PAW files differs from our DFT code's in HSE06 by +0.002 eV (+0.4%), and in DD-RSH-CAM by −0.005 eV (−1.4%).", "DD-RSH-CAM's share of exact exchange comes from the electronic permittivity in r²SCAN, and wasn't made self-consistent. Fitted to the screening in the random-phase approximation on r²SCAN's bands, its inverse range is 1.50 Å⁻¹.", "The search can still miss a lower structure. In 91 settled defects of a random sample, twelve further random starting structures at each charge that they held lowered the least energy at some Fermi level by over 0.1 eV in 11, in r²SCAN's first supercell. The median of those falls was 0.4 eV (17% of the gap), and the largest 1.9 eV. Counting unstable charges too, 27 of 424 states fell by over 0.1 eV. This record's values include no such further random structures.", "At a charge of 0, −1 and −2, the stage with random starts replaced the search's earlier state, for a gain of under 0.5 eV. That earlier state didn't go on to any larger supercell or hybrid, where it could be the lower. ", "To scale any error here, 0.1 eV is 19% of this crystal's gap in HSE06. The tests and other runs of ours that the methods' notes cite mostly used earlier builds of the programs."], "on r²SCAN": ["Aligned by the mean electrostatic potential, HSE06's valence-band top lies 0.21 eV below r²SCAN's, and its conduction-band bottom 0.16 eV above r²SCAN's, whose gap is 0.16 eV with the supercell's settings. Unless it is said below, a deep level stays put while those edges move, so its depth changes by that edge's shift.", "With r²SCAN, VASP also relaxed the states that are stable or nearly so in a larger supercell, of 162 atoms whose images lie 13.2 Å apart, and corrected them likewise. That changed their energies by −0.02 eV at +2, −0.01 eV at +1, +0.07 eV at 0 and −0.05 eV at −2. In that cell they and the perfect crystal were last relaxed with four k-points in place of one, which by itself changed their energies by up to 0.05 eV. The results include those changes, while the structures and the relaxation that follows a capture are the first cell's. Any other charge takes the change of the nearest one that was repeated. Counting from the valence-band top, the first cell alone gave (+2/0) at 0.11 eV; (0/−2) unsettled at 0.28 eV. Not all of that is settled.", "The level (0/−2) is where those two charges cross, but the charge −1 may be stable between them, since its hole might trap itself in so polar a crystal, and no distortion that would trap it was calculated. The charge of 0 may not be stable at all, since the state at a charge of −1 may lie lower.", "At a charge of +2, it has 2 Si at 1.75 Å and 1 Mo at 1.98 Å. At a charge of 0, it has 2 Si at 1.73 to 1.76 Å and 1 Mo at 2.01 Å. At a charge of −2, it has 3 Si at 1.79 to 1.97 Å and 2 Mo at 2.08 to 2.15 Å.", "From its element at 0 K, whatever else that would form, it costs 0.10 eV less.", "The following capture's numbers are only for information, and aren't settled, since the energy of one of its two charges isn't. At a charge of +2 the defect can capture an electron from the conduction-band bottom, which frees 0.36 eV. The atoms then move, by 1.1 amu^½ Å in mass-weighted distance, and give 0.14 eV to phonons, so the emission peaks at 0.22 eV. Of that relaxation, 0.03 eV is the correction for the cell's size, mostly for the ions' polarisation beyond it. The motion and its forces are only those within the cell. By the forces that set off that motion, the phonons' mean energy is 33 meV, and so the Huang–Rhys factor is 4.1. That makes the band 0.16 eV wide at half its height in the cold, and 0.21 eV at 300 K. The two states' parabolas cross 0.09 eV up, which is the classical barrier to capture without light. Any error in HSE06's gap passes into these energies. This capture is at the level (+2/+1), 0.18 eV above the valence-band top and 0.36 eV below the conduction-band bottom. That isn't among the levels above, since the state at a charge of +1 misses being stable by 0.02 eV where it comes nearest. In that state, with one unpaired electron and 39% of the atoms' spin on three Mo, it has 2 Si at 1.75 Å and 1 Mo at 1.98 Å.", "These further numbers aren't settled. A state at a charge of −1 isn't counted, since a carrier might trap itself more deeply. If it is counted, then by r²SCAN's own states, at +4, +3, +2, +1, 0, −1 and −2, the metastable (−1/−2) lies 0.11 eV above the valence-band top.", "At a charge of +2, but for the move of the valence-band top to HSE06's, holes are bound hardly more deeply than in the perfect crystal, if at all, and may lie on the host. So that charge isn't counted. Whether a charge more positive than 0 is stable isn't known, since that turns on an energy that this method can't give.", "These numbers aren't settled, and are only for information. With the Fermi level at the valence-band top, the formation energy came out at 6.10 eV at a charge of +4, 5.85 eV at +3, 4.76 eV at +2 and 4.94 eV at +1. Counted from the valence-band top, the runs put the level (+2/0) at 0.16 eV.", "The chemical potentials rest on energies at 0 K in r²SCAN, by our DFT code, of the elements, the host and any competing phases, each relaxed within its symmetry and searched for lower magnetic states in small cells. Those phases were picked from lists of known and predicted crystals by earlier calculations and learned potentials' estimates, so one may have been missed. Unmeasured cells that seem to be only the host with a little of the guest weren't counted."], "on HSE06": ["Our DFT code then relaxed the perfect cell and eight of the defect's structures in HSE06, on the same lattice. The perfect cell's atoms hardly moved. The valence-band top and the gap of 0.54 eV are HSE06's by our DFT code for the crystal's own cell, whose atoms were relaxed likewise, but on a k-mesh and with its symmetry kept. That hardly changed the gap.", "The study in r²SCAN has these doubts. At a charge of +2, but for the move of the valence-band top to HSE06's, holes are bound hardly more deeply than in the perfect crystal, if at all, and may lie on the host. So that charge isn't counted. Whether a charge more positive than 0 is stable isn't known, since that turns on an energy that this method can't give. The hybrid started only from its structures, so a level beside a charge of +2 isn't settled here either.", "At each structure's end our DFT code searched for a lower electronic state, with the net spin free. The atoms were held in that search, so it can miss a state that is lower only once they have moved. For the states that count it found none more than 0.03 eV lower.", "With r²SCAN, VASP also relaxed the states that are stable or nearly so in a larger supercell, of 162 atoms whose images lie 13.2 Å apart, and corrected them likewise. That changed their energies by −0.02 eV at +2, −0.01 eV at +1, +0.07 eV at 0 and −0.05 eV at −2. In that cell they and the perfect crystal were last relaxed with four k-points in place of one, which by itself changed their energies by up to 0.05 eV. HSE06 wasn't run in that cell, and its energies at those charges are given the same changes. Any other charge takes the change of the nearest one that was repeated.", "As the Fermi level rises through the gap, the defect's charge seems to go from +2 to 0, then −2. (+2/0) isn't settled, and came out 0.09 eV above the valence-band top and 0.44 eV below the conduction-band bottom. It takes more than one electron at once, but there the charge +1 lies 0.06 eV higher, so near that a negative U isn't shown. (0/−2) isn't settled: at a charge of −1, its hole might trap itself in so polar a crystal, and no distortion that would trap it was calculated. Whatever that state's energy, the charges 0 and −2 cross 0.10 eV above the valence-band top and 0.44 eV below the conduction-band bottom. The charge of 0 may not be stable at all, since the state at a charge of −1 may lie lower.", "Counting from the valence-band top, the study from r²SCAN's energies, in the same gap, has (+2/0) at 0.16 eV; (0/−2) unsettled at 0.22 eV. Not all of that study's levels are settled.", "At a charge of +2, it has 2 Si at 1.75 Å and 1 Mo at 1.98 Å. At a charge of 0, it has 2 Si at 1.73 to 1.76 Å and 1 Mo at 2.01 Å. At a charge of −2, it has 3 Si at 1.79 to 1.97 Å and 2 Mo at 2.08 to 2.16 Å.", "The defect's own relaxation in HSE06 gained 0.02 eV at +4, 0.02 eV at +3, 0.01 eV at +2, 0.01 eV at +1, 0.01 eV at 0 and 0.01 eV at −2.", "The following capture's numbers are only for information, and aren't settled, since one of its two states isn't counted as stable. At a charge of +2 the defect can capture an electron from the conduction-band bottom, which frees 0.38 eV. The atoms then move, by 1.1 amu^½ Å in mass-weighted distance, and give 0.14 eV to phonons, so the emission peaks at 0.24 eV. Of that relaxation, 0.04 eV is the correction for the cell's size, mostly for the ions' polarisation beyond it. The motion and its forces are only those within the cell. By the forces that set off that motion, the phonons' mean energy is 34 meV, and so the Huang–Rhys factor is 4.1. That makes the band 0.16 eV wide at half its height in the cold, and 0.21 eV at 300 K. The two states' parabolas cross 0.10 eV up, which is the classical barrier to capture without light. Any error in HSE06's gap passes into these energies. This capture is at the level (+2/+1), 0.16 eV above the valence-band top and 0.38 eV below the conduction-band bottom. That isn't among the levels above, since the state at a charge of +1 misses being stable by 0.06 eV where it comes nearest. In that state, with one unpaired electron and 38% of the atoms' spin on three Mo, it has 2 Si at 1.74 Å and 1 Mo at 1.98 Å.", "That near the valence-band top, and at so high a charge, (+2/0) may not lie in the gap at all, given the error of the correction for the cell's size.", "These further numbers aren't settled. A state at a charge of −1 isn't counted, since a carrier is held only weakly or loosely, and a distortion that wasn't calculated might trap it. If it is counted, then by HSE06's own states, at +4, +3, +2, +1, 0, −1 and −2, (−1/−2) lies 0.09 eV inside the valence band, and the uncounted state at a charge of −1 misses being stable by 0.19 eV."], "on DD-RSH-CAM": ["Our DFT code then relaxed the perfect cell and eight of the defect's structures in DD-RSH-CAM, on the same lattice. The perfect cell's atoms hardly moved. The valence-band top and the gap of 0.36 eV are DD-RSH-CAM's by our DFT code for the crystal's own cell, whose atoms were relaxed likewise, but on a k-mesh and with its symmetry kept. That hardly changed the gap. DD-RSH-CAM's share of exact exchange falls from 100% at short range to 4% at long range, which is the inverse of the crystal's electronic permittivity, and is half way between at 0.3 Å. Where a band edge is made of d levels whose shell isn't full, DD-RSH-CAM's gap can be far too wide: by 1 to 3 eV in the monoxides from MnO to NiO (Liu et al., 2020, J. Phys.: Condens. Matter 32, 015502). In our tests it is 0.7 eV too wide in TiO₂, whose shell is empty, and in LiCoO₂, whose cobalt has no moment, it is 6.5 eV where HSE06 gives 4.2.", "The study in r²SCAN has these doubts. At a charge of +2, but for the move of the valence-band top to HSE06's, holes are bound hardly more deeply than in the perfect crystal, if at all, and may lie on the host. So that charge isn't counted. Whether a charge more positive than 0 is stable isn't known, since that turns on an energy that this method can't give. The hybrid started only from its structures, so a level beside a charge of +2 isn't settled here either.", "At each structure's end our DFT code searched for a lower electronic state, with the net spin free. The atoms were held in that search, so it can miss a state that is lower only once they have moved. For the states that count it found none more than 0.03 eV lower.", "With r²SCAN, VASP also relaxed the states that are stable or nearly so in a larger supercell, of 162 atoms whose images lie 13.2 Å apart, and corrected them likewise. That changed their energies by −0.02 eV at +2, −0.01 eV at +1, +0.07 eV at 0 and −0.05 eV at −2. In that cell they and the perfect crystal were last relaxed with four k-points in place of one, which by itself changed their energies by up to 0.05 eV. DD-RSH-CAM wasn't run in that cell, and its energies at those charges are given the same changes. Any other charge takes the change of the nearest one that was repeated.", "As the Fermi level rises through the gap, the defect's charge seems to go from +2 to −1, then −2. (+2/−1) isn't settled: at a charge of −1, its hole might trap itself in so polar a crystal, and no distortion that would trap it was calculated. The charge of +2 may not be stable at all, since the state at a charge of 0 may lie lower. (−1/−2) isn't settled: at a charge of −1, its hole might trap itself in so polar a crystal, and no distortion that would trap it was calculated.", "Counting from the valence-band top, the study from r²SCAN's energies, in HSE06's gap of 0.5 eV, has (+2/0) at 0.16 eV; (0/−2) unsettled at 0.22 eV. That puts (+2/0) 0.38 eV below HSE06's conduction-band bottom. Not all of that study's levels are settled.", "At a charge of +2, it has 2 Si at 1.75 Å and 1 Mo at 1.98 Å. At a charge of −2, it has 3 Si at 1.79 to 1.97 Å and 2 Mo at 2.08 to 2.15 Å.", "The defect's own relaxation in DD-RSH-CAM gained 0.01 eV at +4, 0.01 eV at +3, 0.01 eV at +2, 0.01 eV at +1, 0.01 eV at 0 and 0.01 eV at −2.", "These further numbers aren't settled. A state at a charge of −1 isn't counted, since a carrier is held only weakly or loosely, and a distortion that wasn't calculated might trap it. If it is counted, then by DD-RSH-CAM's own states, at +4, +3, +2, +1, 0, −1 and −2, (−1/−2) lies 0.20 eV inside the valence band, (+2/−2) lies 0.01 eV above the valence-band top, the metastable (0/−1) lies 0.16 eV below the conduction-band bottom and the uncounted state at a charge of −1 misses being stable by 0.21 eV."]}, "run_times": ["HSE06 single point, with a search for lower states, in our DFT code, 2 runs (72 to 73 atoms): 367 to 628 s each on 8 vCPUs (Intel Xeon).", "HSE06 relaxation, with a search for lower states, in our DFT code, 10 runs (72 to 73 atoms): 128 to 1,678 s each on 8 vCPUs (AMD EPYC, Intel Xeon).", "HSE06 band edges of the host in our DFT code, 2 runs (9 atoms): 9 to 14 s each on 16 vCPUs (AMD EPYC, Intel Xeon).", "HSE06 relaxation of the host's own cell in our DFT code (9 atoms): 14 s on 8 vCPUs (AMD EPYC).", "DD-RSH-CAM single point, with a search for lower states, in our DFT code (72 atoms): 1,109 s on 8 vCPUs (Intel Xeon).", "DD-RSH-CAM relaxation, with a search for lower states, in our DFT code, 9 runs (72 to 73 atoms): 228 to 1,932 s each on 8 vCPUs (AMD EPYC, Intel Xeon).", "DD-RSH-CAM band edges of the host in our DFT code, 2 runs (9 atoms): 12 to 18 s each on 16 vCPUs (AMD EPYC, Intel Xeon).", "DD-RSH-CAM relaxation of the host's own cell in our DFT code (9 atoms): 30 s on 8 vCPUs (Intel Xeon).", "HSE06 single point of a reference in our DFT code (4 atoms): 16 s on 8 vCPUs (AMD EPYC).", "r²SCAN single point, with a search for lower states, in our DFT code, 4 runs (72 to 73 atoms): 40 to 76 s each on 8 vCPUs (AMD EPYC).", "r²SCAN single point of a reference in our DFT code (4 atoms): 5 s on 8 vCPUs (AMD EPYC)."]}